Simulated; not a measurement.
{"formula": "ThC2", "space_group": "C2/c", "property": "relaxed structure and ground state", "method": {"name": "LAK", "program": "VASP 6.6.1", "in_general": "The crystal is relaxed with density functional theory in VASP, a plane-wave PAW code, using LAK, a meta-GGA functional, with spin. DFT starts from a learned potential's guess (PET-MAD or PET-OMat) where that lies near the starting structure, and from the starting structure too where the guess goes far. A few collinear magnetic orders are tried wherever a moment survives, and the relaxation keeps the starting symmetry unless such an order lowers it. All this is at 0 K, for perfectly ordered crystals, without zero-point energy, spin–orbit coupling, a Hubbard U or long-range dispersion forces. VASP gives the energies, forces and stresses, and our own optimiser moves the atoms and the cell, with the stress corrected for the finite cutoff."}, "notes": ["Thorium has no stable isotope, so this crystal is radioactive."], "values": {"volume_Å3_per_atom": 16.22, "density_g_per_cm3": 8.74, "formation_energy_eV_per_atom": -0.337, "band_gap_eV": 0.0, "magnetic_order": "none"}, "structure": {"cell": {"a": 6.814, "b": 4.288, "c": 6.825, "beta": 102.62}, "sites": [["Th", "4e", 0, 0.2227, 0.25], ["C", "8f", 0.1986, 0.3638, 0.946]], "relaxed_in": "LAK", "starting_structure": "a calculated one from the Materials Project", "before_relaxation": {"space_group": "C2/c", "cell": {"a": 6.728, "b": 4.269, "c": 6.728, "beta": 103.74}, "sites": [["Th", "4e", 0, 0.2111, 0.25], ["C", "8f", 0.1994, 0.3677, 0.9469]]}}, "notes_on_the_results": {"notes": ["Relaxed ThC₂: space group C2/c, 6 atoms in the primitive cell, 16.22 Å³ per atom, 8.74 g/cm³", "Neighbours: Th has 10 C at 2.44 to 3.03 Å and 6 Th (2 at 3.91 and 4 at 4.03 Å). C has 1 C at 1.33 Å and 5 Th at 2.44 to 3.03 Å.", "Formation energy: −0.337 eV per atom, from fcc Th (space group Fm-3m) and graphite (space group P6_3/mmc).", "Magnetism: no moments. No lower state came from starting with parallel spins.", "Band gap (LAK): none, so it is a metal. The density of states at the Fermi level, averaged over about 0.1 eV, is 0.34 per eV per atom."]}, "run_times": {"this_calculation": ["VASP, LAK single point, 4 runs (6 atoms): from 60 s (63 k-points, spin-polarised, light settings) to 3.6 min (256 k-points, spin-polarised, light settings) on 4 vCPUs (Intel Xeon), summing to 7.5 min.", "The learned potential PET-OMat, finite-difference Hessian to precondition DFT's relaxation, 2 runs (6 atoms): 9 s each on 4 vCPUs (Intel Xeon).", "VASP, LAK relaxation, 2 runs (6 atoms): 3.2 min (240 k-points, 6 steps) and 3.5 min (500 k-points, 4 steps) on 16 vCPUs (AMD EPYC).", "VASP, LAK single point with band energies (6 atoms, 486 k-points, bands at 356 k-points): 3.7 min on 16 vCPUs (AMD EPYC).", "Together these used 3.3 vCPU-hours."]}}